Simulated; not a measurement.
{"formula": "Zn4Si2O7(OH)2", "space_group": "Cm", "property": "orbital make-up of the electronic states", "method": {"name": "r²SCAN, with Löwdin's projections of the states", "program": "our DFT code", "known_error": "In our tests on 61 crystals, our DFT code and VASP agreed within 0.05 eV on a centre and 1 point on a share nine times in ten, but another choice of orbitals often changes a share by 10 to 60% of itself, and typically moves a centre by 0.1 eV, or by 0.3 for an early metal's d and 0.7 for a metal's p."}, "notes": ["Our DFT code projects the states on free atoms' orbitals, made orthogonal by Löwdin's method, and our own script averages over energy, so counts and shares are approximate.", "A shell's centre is the mean energy of the middle 80% of its filled states, over all its element's atoms, and its marks are the means around their 10% and 90% points. Its count includes its share of the bonds, so a formally empty shell has one too.", "What a shell has below the lowest energy that is counted, as in the 2s bands of N, O and F, is left out, so its count can be short.", "In our tests against measurement (in arXiv:1505.05245 and arXiv:2007.11150), r²SCAN put the d states of Zn and Cd 1.6 to 3.2 eV too high.", "Energies are from the valence-band top, and states are counted down to −12 eV, or −17 for Zn 3d. A shell may have gaps between its marks, so its centre is a mean and needn't be a level. Weight in a distant band can pull a mark far out, and the centre too.", "The shares of the highest filled and the lowest empty state are means over any states that are degenerate with them. Those within 0.3 eV can differ, since a flatter band nearby can outweigh that state.", "The remaining notes are on the crystal's structure and ground state.", "The gap in r²SCAN is typically 20 to 30% too narrow, by our tests."], "caution": "Some of these results are doubtful; see the notes after them.", "structure": {"cell": {"a": 9.62, "b": 10.866, "c": 5.086, "beta": 122.14}, "sites": [["Zn", "4b", 0, 0.1571, 0], ["Zn", "4b", 0.0781, 0.3427, 0.5786], ["H", "2a", 0.223, 0, 0.2038], ["H", "2a", 0.4376, 0, 0.1827], ["Si", "4b", 0.2877, 0.3567, 0.2787], ["O", "2a", 0.1045, 0, 0.0649], ["O", "2a", 0.4662, 0, 0.3955], ["O", "2a", 0.7923, 0, 0.1896], ["O", "4b", 0.1183, 0.3012, 0.986], ["O", "4b", 0.2884, 0.3415, 0.5964], ["O", "4b", 0.4475, 0.292, 0.3087]], "relaxed_in": "r²SCAN", "starting_structure": "a calculated one from the Materials Project"}, "values": {"filled_shells": {"Zn 3d": {"electrons_per_atom": 9.9, "centre_eV": -3.72, "lower_mark_eV": -5.1, "upper_mark_eV": -1.5}, "H 1s": {"electrons_per_atom": 0.3, "centre_eV": -5.63, "lower_mark_eV": -6.1, "upper_mark_eV": -2.8}, "Si 3p": {"electrons_per_atom": 0.9, "centre_eV": -4.27, "lower_mark_eV": -6.3, "upper_mark_eV": -1.6}, "O 2p": {"electrons_per_atom": 5.3, "centre_eV": -2.8, "lower_mark_eV": -5.9, "upper_mark_eV": -0.4}}, "shares_within_0.3_eV_of_the_valence_band_top_percent": {"O 2p": 81, "Zn 3d": 17, "the rest": 2}, "shares_within_0.3_eV_of_the_conduction_band_bottom_percent": {"H 1s": 10, "O 2p": 3, "the rest": 86}, "shares_of_the_highest_filled_state_percent": {"O 2p": 80, "Zn 3d": 18, "the rest": 1}, "shares_of_the_lowest_empty_state_percent": {"H 1s": 10, "O 2p": 1, "the rest": 89}}, "ground_state": {"method": "r²SCAN", "program": "our DFT code", "energy_above_hull_meV_per_atom": 18, "magnetic_order": "none"}, "notes_on_the_results": {"notes": ["The rest of the states lies in shells that aren't named, such as most elements' outer s, or in no orbital, as between the atoms. At the conduction-band bottom it is so large that the named shells are a poor description. Most metals' empty p shells aren't projected on, so their neighbours' counts and shares take in part of that weight."]}, "run_times": {"this_property": ["Our DFT code, r²SCAN single point with density of states (17 atoms, 96 k-points, 1,053-point k-mesh for the density of states): 1.8 min on 16 vCPUs (Intel Xeon)."]}}